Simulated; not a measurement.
{"property": "binding energies and charge levels of a defect pair", "host": "zinc-blende GaAs", "formula": "GaAs", "space_group": "F-43m", "defect": "Be on a site of Ga next to Be on a site of Ga", "symbol": "Be_Ga–Be_Ga", "method": "The defects' values and the gaps are calculated by DFT, and not measured. The main ones are the hybrid HSE06's, with r²SCAN's beside them where those were obtained. The program is the DFT code, a plane-wave PAW code, at 420 eV, with one mean-value k-point in each supercell. In every functional the cell is held at r²SCAN's lattice, and the host's sites and the distances between them are r²SCAN's. At each charge r²SCAN relaxed many starts in the small cell (sites, bonds made or broken, spins and random moves), and the best of those in the main cell. HSE06 then relaxed the best few at the charges that might be stable, with further starts where a carrier might settle on one atom. In the main cell the lowest states' energies add r²SCAN's change from that k-point to a 2×2×2 mesh. Charged cells have Kumagai and Oba's correction (Phys. Rev. B 89, 195205), by our own code, with the static permittivity. Band edges are the perfect crystal's in the same functional, a hybrid's from a coarse mesh plus r²SCAN's change to a fine one, and they aren't shifted to the measured gap. As a check of the size, r²SCAN's lowest structures were relaxed again in the large cell. There is no spin–orbit coupling, dispersion term or vibrational energy. Each run's spin is collinear and fixed. Open shells with no net spin were tried only on dangling bonds in a covalent crystal, or where some moments had turned over by themselves. Holes on separate anions were mostly tried only with parallel spins, so their net spin is undecided.", "known_error": "Against 60 measured levels of pairs, most of them in Si and none a deep one in an oxide, this method's HSE06 missed by 0.09 eV on average and by at most 0.42, so close levels or spins may be in the wrong order, and 14 of the 60 came out metastable or at or beyond a band's edge. Against 18 measured binding energies HSE06 missed by 0.21 eV on average and by at most 0.74, nearly always binding too strongly. Other functionals' values weren't checked against measurements. Levels in wide-gap oxides and nitrides are probably less sure, since they move with the share of exact exchange. The large cell moved about 95% of r²SCAN's levels and bindings by 0.09 eV or less, though it tends to move a layered host's further. Searching 61 defects again, with three times the random moves, found a lower state in HSE06 for 5 of them, by 0.2 to 0.5 eV, and at 7 of 183 stable charges.", "definitions": "The two parts are nearest neighbours of their kinds of site, and an interstitial lies beside its partner or on an atom beside it. A binding energy is the separate parts' energy less the pair's, so it's positive where they attract. At a fixed charge the parts share it in the cheapest way that their counted states allow, which may leave a hole (h⁺) or an electron (e⁻) to the crystal. At a given Fermi level each has its own stable charge, and electrons come and go at that level. A neutral defect is the lowest of its neutral state and its charged ones with their carriers given to the crystal, at the band's edge or self-trapped. Each charge has the lowest sites, shape and spin that were found for it, so a level may join states on unlike sites. Levels are thermodynamic. Stable charges, structures and unlabelled values are HSE06's. A level at or just beyond an edge is of a localised state, and may lie inside the real gap, above all where HSE06's is too narrow. Another functional's values are for the same charges, from its own valence band, and may lie outside its own gap. They're left out where no such state was obtained in it, or its lowest isn't counted. A state isn't counted if a carrier has over 30% of its weight spread on the far half of the atoms, so shallow, hydrogen-like levels are missing, and such a donor or acceptor shows as charged across the gap. Nor is one in which the host breaks down at an extreme charge, by joining its anions with more holes than the parts bring or by further atoms leaving their sites, though most that have a milder charge's shape do count, as do most pairs with v_O at +2. Such states weren't searched in full. A state's energy is its cell's less the perfect cell's, with its electrons exchanged at the valence band's top and no reservoir for its atoms. Its nearest atoms are in Å from its middle. An atom's moment is the spin in its share of the cell, which can be a neighbour's dangling bond's. A small v is a vacancy.", "notes_with_values_in_HSE06_unless_they_name_another_method": [], "band_gap_eV": {"HSE06": 1.35, "r2SCAN": 0.96}, "binding_energies": {"at_fixed_charge": [{"reaction": "Be_Ga(-1) + Be_Ga(-1) → Be_Ga–Be_Ga(-2)", "binding_eV": {"HSE06": -0.32, "r2SCAN": -0.31, "r2SCAN_in_the_large_cell": -0.31}}], "by_fermi_level_in_HSE06": [{"fermi_level": "the valence band's top", "reaction": "Be_Ga(-1) + Be_Ga(-1) → Be_Ga–Be_Ga(-2)", "binding_eV": {"HSE06": -0.32}}, {"fermi_level": "mid-gap", "reaction": "Be_Ga(-1) + Be_Ga(-1) → Be_Ga–Be_Ga(-2)", "binding_eV": {"HSE06": -0.32}}, {"fermi_level": "the conduction band's bottom", "reaction": "Be_Ga(-1) + Be_Ga(-1) → Be_Ga–Be_Ga(-2)", "binding_eV": {"HSE06": -0.32}}], "between_neutral_defects_in_HSE06": {"binding_eV": {"HSE06": -0.32}, "with_their_carriers_in_the_crystal": ["Be_Ga–Be_Ga(-2)", "Be_Ga(-1)"]}, "further_apart_in_r2SCAN": {"charge": -2, "about": "Some pairings beyond nearest neighbours, on the nearest pair's kinds of site, each relaxed once at its spin, with no search. A negative energy means that it's bound more strongly.", "pairings": [{"sites_apart_Å": 5.67, "energy_above_the_nearest_pair_eV": {"r2SCAN": -0.11}}]}}, "stable_charges_in_HSE06": [-2], "charge_transition_levels": [], "parts_alone": {"Be_Ga": {"stable_charges_in_HSE06": [-1], "charge_transition_levels": []}}, "states": [{"method": "HSE06, with r²SCAN's change to the finer mesh in its energy", "charge": -2, "stable_for_fermi_levels_eV": [0.0, 1.35], "net_spin_μB": 0, "structure": "One Be lies on a 4-fold site of Ga, with 4 As at 2.28 to 2.30 Å. One Be lies on a 4-fold site of Ga, with 4 As at 2.28 to 2.30 Å. Those two atoms are 3.90 Å apart.", "energy_eV": {"HSE06": 7383.549}, "of_which_Kumagai_Oba_correction_eV": 0.471, "nearest_atoms": ["Be 1.38 0.00 -1.38", "Be -1.38 0.00 1.38", "As -0.01 -1.18 -0.01", "As -0.10 1.35 2.72", "As 2.72 1.35 -0.10", "As 0.09 1.34 -2.73", "As -2.73 1.34 0.09", "As -2.73 -1.29 2.72", "As 2.72 -1.29 -2.73"]}], "search": {"charges_tried": [-4, -3, -2, -1, 0], "r2SCAN_relaxations_in_the_small_cell": 201, "r2SCAN_relaxations_in_the_main_cell": 5, "HSE06_relaxations": 1}, "host_crystal": {"lattice": "relaxed in r²SCAN", "primitive_cell_Å": ["2.8335 -2.8335 0.0000", "-2.8335 0.0000 -2.8333", "2.8335 2.8335 0.0000"], "atoms_Å": ["Ga 0.0000 0.0000 0.0000", "As 1.4167 -1.4167 -1.4167"], "static_permittivity_in_r2SCAN_xx_yy_zz": [13.6, 13.6, 13.6], "supercells": {"small": {"atoms": 64, "nearest_image_Å": 11.3}, "main": {"atoms": 216, "nearest_image_Å": 17.0, "matrix": [[3, 6, 3], [3, 0, 3], [3, 0, -3]], "k_point": [0.23, -0.23, -0.25]}, "large": {"atoms": 440, "nearest_image_Å": 23.7}}}, "run_times": ["search of many r²SCAN relaxations, four at a time, in the small cell, 7 runs (64 atoms): 811 to 1,886 s each on 16 vCPUs (AMD EPYC).", "r²SCAN relaxation, in the main cell: 72 s on 32 vCPUs (AMD EPYC).", "r²SCAN relaxation, in the main cell, 6 runs: 6 to 11 s each on one H100.", "HSE06 band edges, in the primitive cell (2 atoms): 15 s on 32 vCPUs (AMD EPYC).", "r²SCAN band edges, in the primitive cell, 2 runs (2 atoms): 6 to 25 s each on 32 vCPUs (AMD EPYC).", "HSE06 relaxation, in the main cell, 2 runs: 16 to 19 s each on one H100.", "r²SCAN single point, in the main cell on 2×2×2 k-points: 273 s on 32 vCPUs (AMD EPYC).", "r²SCAN single point, in the main cell on 2×2×2 k-points, 3 runs: 11 s each on one H100.", "r²SCAN single point, in the main cell: 5 s on one H100.", "r²SCAN relaxation, in the large cell, 2 runs: 14 to 18 s each on one H100."]}